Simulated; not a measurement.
{"formula": "Y4NiGa12", "space_group": "Im-3m", "property": "optical response and colour of a metal", "method": {"name": "r²SCAN", "program": "dft", "known_error": "In our tests on 21 metals, its reflectance near 633 nm missed the measured one by 4 percentage points in the median, but by 19 to 28 in copper, TiN and AuAl₂, and in an earlier test by 38 in VN."}, "notes": ["The spectrum is that of independent particles, without local fields or spin–orbit coupling. The free electrons' damping isn't calculated, but taken as 0.1 eV. The transitions between bands are smeared by 0.1 eV, and their lifetimes, which would smooth peaks and dips, are left out.", "A reflectance is a flat surface's at normal incidence, and the colour is that of its mirror reflection in daylight. They and ε are means over polarisations. The film is free-standing and has that mean ε, and the sunlight is AM1.5G. The sphere is far smaller than the wavelength, and a value for a range is a mean over photon energy. The dip is the lowest clear local minimum from 390 to 750 nm, and its place is only rough.", "The lowest plasmon is taken as the first energy at which ε₁ rises through zero with an ε₂ under 2, or under 5 if that zero is sharp. The strongest peak of energy loss can lie far higher. Over 8 eV ε₁ often grazes zero, so the plasmon can be many eV wide, and another zero could have counted. Its energy hasn't been tested against measurement."], "values": {"unscreened_plasma_energy_of_free_electrons_eV": 3.52, "lowest_plasmon_eV": 14.35, "interband_onset_eV": null, "reflectance_percent": {"450 nm": 65, "550 nm": 67, "633 nm": 65, "650 nm": 64}, "permittivity_at_633_nm": {"ε1": -6.1, "ε2": 34}, "dip_in_reflectance": {"wavelength_nm": 720, "reflectance_percent": 62}, "interband_ε2": {"0.5 eV": 121, "0.75 eV": 68, "1 eV": 61, "1.25 eV": 51, "1.5 eV": 35, "2 eV": 33, "3 eV": 16, "5 eV": 7.5}, "plasmonic_quality_−ε1/ε2_at_633_nm": 0.18, "colour_CIELAB": {"L*": 85, "a*": -1, "b*": 0, "C*": 1}, "sunlight_absorbed_by_an_opaque_piece_percent": 32, "daylight_through_a_10_nm_film_percent": 13, "absorption_of_a_small_sphere_in_water_um2_per_um3": {"400 to 700 nm": 10, "700 to 1350 nm": 3.5}, "mean_interband_ε2_from_800_to_2500_nm": 62}, "structure": {"cell": {"a": 8.527}, "sites": [["Y", "8c", 0.25, 0.25, 0.25], ["Ni", "2a", 0, 0, 0], ["Ga", "12d", 0.25, 0, 0.5], ["Ga", "12e", 0.2881, 0, 0]], "relaxed_in": "r²SCAN", "starting_structure": "a calculated one from the Alexandria database"}, "ground_state": {"method": "r²SCAN", "program": "dft", "energy_above_hull_meV_per_atom": 30, "magnetic_order": "none"}, "notes_on_the_results": {"notes": ["With the transitions between bands, the lowest plasmon lies at 14.35 eV, where the mean ε₁ rises through zero and ε₂, with the free electrons' part, is 0.17.", "The mean ε₂ of the transitions between bands is already over 1 at 0.3 eV, the lowest energy that is looked at, so no onset is given. A clear window, in which it stays under 1 just above the plasmon, is looked for only where the plasmon lies under 5 eV.", "The absorption of a small sphere of it in water has no strong, clear peak between 0.5 and 5 eV, but rises to 70 μm² per μm³ by 5 eV. The sphere's plasmon needs ε₁ near −3.5 and a small ε₂."]}, "run_times": {"this_property": ["r²SCAN single point with independent-particle optics (17 atoms, 6×6×6 k-mesh, 226 bands, k·p interpolation between the k-points): 76 s on 4 vCPUs (AMD EPYC)."]}}